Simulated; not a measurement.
{"formula": "HfCoSb", "space_group": "F-43m", "property": "point defect", "of": {"defect": "O on Sb's site"}, "method": {"name": "r²SCAN supercell at one k-point, searched from several starting structures in PBEsol, corrected for its size, and set against HSE06's band edges", "program": "VASP 6.6.1, with our DFT code for the band edges and the permittivity, and pydefect 0.10.1 for the correction"}, "notes": ["O₂ is taken as no richer than at 1000 K and 1 bar, and all else is at 0 K.", "The remaining notes are on the crystal's structure and ground state.", "The gap in r²SCAN is typically 20 to 30% too narrow, by our tests."], "caution": "Some of these results are doubtful; see the notes after them.", "structure": {"cell": {"a": 6.028}, "sites": [["Hf", "4a", 0, 0, 0], ["Co", "4c", 0.25, 0.25, 0.25], ["Sb", "4b", 0.5, 0.5, 0.5]], "relaxed_in": "r²SCAN", "starting_structure": "a calculated one from the Open Quantum Materials Database"}, "values": {"host_band_gap_eV": 1.48, "stable_charges": [0, -1, -2, -3], "further_charges_may_be_stable": true, "transition_levels": [{"charges": "0/-1", "above_valence_band_eV": 0.68, "below_conduction_band_eV": 0.8}, {"charges": "-1/-2", "above_valence_band_eV": 0.99, "below_conduction_band_eV": 0.48}, {"charges": "-2/-3", "above_valence_band_eV": 1.2, "below_conduction_band_eV": 0.28}], "formation_energy_with_fermi_level_at_valence_band_top_eV": {"+1": 6.29, "0": 6.08, "-1": 6.76, "-2": 7.75, "-3": 8.95}, "formation_energy_with_fermi_level_in_mid_gap_eV": 6.02, "growth_for_these_energies": {"favours_the_defect": "most", "chemical_potentials_from_elements_at_0_K_eV": {"O": -5.33, "Sb": -1.25}, "in_equilibrium_with": ["solid Hf₆Co₂₃ from the Materials Project", "solid HfCo from the Materials Project", "solid HfO₂ from the Materials Project"]}, "unpaired_electrons": {"0": 1, "-1": 0, "-2": 1, "-3": 0}, "capture_of_a_carrier": {"charge_before": 0, "captures": "electron", "zero_phonon_line_eV": 0.8, "relaxation_energy_eV": 0.07, "mean_phonon_energy_meV": null, "huang_rhys_factor": null, "classical_barrier_to_nonradiative_capture_eV": null, "emission_peak_if_radiative_eV": 0.73, "emission_width_at_300_K_eV": 0.14}}, "ground_state": {"method": "r²SCAN", "program": "our DFT code", "energy_above_hull_meV_per_atom": 0, "magnetic_order": "none"}, "notes_on_the_results": {"notes": ["Charges from +1 to −3 were calculated, in a supercell of 48 atoms whose images lie 10.4 Å apart. There, at one mean-value k-point, away from Γ, VASP relaxed 23 defect structures with PBEsol, and then, with r²SCAN, the best at each charge that the defect held. A relaxation stops, often at its first step in the second functional, once it is predicted to gain under 4 meV more in the first or 8 meV in the second, and that gain is counted. One that runs out of steps may have up to 50 meV left. The size correction (after Kumagai and Oba) uses a static permittivity of 24.", "Aligned by the mean electrostatic potential, HSE06's valence-band top lies 0.14 eV below r²SCAN's, and its conduction-band bottom 0.04 eV above r²SCAN's, whose gap is 1.30 eV with the supercell's settings. These values leave out spin–orbit coupling, which narrows the ground state's gap by 0.03 eV. Unless it is said below, a deep level stays put while those edges move, so its depth changes by that edge's shift.", "No positive state was found to be stable in the gap (though the crossing (+1/0) lies only 0.21 eV inside the valence band).", "At a charge of 0, with one unpaired electron and 59% of the atoms' spin on four Hf, one Co and one O, it has 1 Co at 2.00 Å and 3 Hf at 2.07 to 3.09 Å, where Sb had 4 Co at 2.61 Å and 6 Hf at 3.01 Å (of which 3 Hf are now 3.49 to 4.11 Å away and 3 Co are now 2.98 to 3.99 Å away), and lies 1.4 Å off the site. At a charge of −1, it has 1 Co at 2.01 Å and 3 Hf at 2.05 to 3.05 Å, where Sb had 4 Co at 2.61 Å and 6 Hf at 3.01 Å (of which 3 Hf are now 3.55 to 4.16 Å away and 3 Co are now 2.98 to 4.05 Å away), and lies 1.5 Å off the site. At a charge of −2, with one unpaired electron and 30% of the atoms' spin on two Hf and one Co, it has 1 Co at 2.01 Å and 3 Hf at 2.03 to 2.95 Å, where Sb had 4 Co at 2.61 Å and 6 Hf at 3.01 Å (of which 3 Hf are now 3.58 to 4.16 Å away and 3 Co are now 3.04 to 4.09 Å away), and lies 1.5 Å off the site. At a charge of −3, it has 1 Co at 2.00 Å and 3 Hf at 2.01 to 2.82 Å, where Sb had 4 Co at 2.61 Å and 6 Hf at 3.01 Å (of which 3 Hf are now 3.60 to 4.18 Å away and 3 Co are now 3.08 to 4.11 Å away), and lies 1.5 Å off the site.", "At a charge of +1 it or the atoms near it can rearrange, but the best such structure that was found misses being stable by 0.21 eV where it comes nearest: it has 3 Hf at 2.15 to 2.37 Å and 3 Co at 2.48 to 2.79 Å, where Sb had 4 Co at 2.61 Å and 6 Hf at 3.01 Å (of which 3 Hf are now 3.80 to 3.97 Å away and 1 Co is now 3.93 Å away), and lies 1.2 Å off the site.", "At a charge of 0 the defect can capture an electron from the conduction-band bottom, which frees 0.80 eV. The atoms then move, by 1.0 amu^½ Å in mass-weighted distance, and give 0.07 eV to phonons, so the emission peaks at 0.73 eV. Of that relaxation, 0.03 eV is the correction for the cell's size, mostly for the ions' polarisation beyond it. The motion and its forces are only those within the cell. They relax too little within the cell for the phonons' energy to be told from noise, but by a classical estimate the band is 0.14 eV wide at half its height at 300 K. As it came, that energy is 28 meV, for a Huang–Rhys factor of 2.5, which is only for information. The two states' parabolas cross 1.9 eV up, which is the classical barrier to capture without light. Any error in HSE06's gap passes into these energies. With so little relaxation the barrier can't be told from noise either. In our tests in GaN, this method's emission peaks were 0.15 to 0.9 eV too low.", "This method has missed carriers that trap themselves on low-spin Co in its oxides, so it may miss one on Co here, and a level near a band edge may in truth be deeper. That near the conduction-band bottom, and at so high a charge, (−2/−3) may not lie in the gap at all, given the error of the correction for the cell's size.", "The charge +1 would be stable if its energy weren't taken to move with the valence-band top from r²SCAN to HSE06. In our runs HSE06 gave about two thirds of such defects a positive charge, so any level near that band may be wrong, and +1 may be stable.", "The charge −2 is stable by only 0.10 eV, which is within this method's error, so it may not be stable at all. Only the nearest neighbours are listed, so longer bonds may be left out. HSE06 may make the gap of a non-magnetic compound of Co far too wide, as it does pyrite's by over 1 eV, so levels may lie nearer one edge or both than is given. The edges' error also passes into the formation energies of charged states, and of those with a shallow or localised carrier."], "on_the_method": {"known_error": "Twenty donors' levels were 0.15 eV from measured ones on average, but the seven deeper than 0.1 eV were 0.4 off and the worst 1.4; formation energies were 0.5 eV off for Schottky and Frenkel pairs, nearly all in halides, and a like calculation of neutral oxygen vacancies was 0.8 eV off."}}, "run_times": {"this_property": ["Our DFT code, r²SCAN single point (3 atoms, 6×6×6 k-mesh): 4 s on 4 vCPUs (Intel Xeon).", "Our DFT code, HSE06 single point with band energies (3 atoms, 7×7×7 k-mesh, bands at 4 k-points): 31 s on 16 vCPUs (Intel Xeon).", "Our DFT code, r²SCAN single point with band energies (3 atoms, 7×7×7 k-mesh, bands at 4 k-points): 3 s on 4 vCPUs (Intel Xeon).", "Our DFT code, r²SCAN DFPT Γ-point phonons, permittivity and Born charges with their ground state (3 atoms, 7×7×7 k-mesh, further k-points of its own for the field's response): 13 s on 4 vCPUs (AMD EPYC).", "pydefect, finite-size charge corrections, 26 runs: 1 to 3 s each on 4 vCPUs, summing to 53 s.", "Its runs, timed or not, include those on the perfect crystal, and any on an element, but not those behind its hull of competing phases."]}}